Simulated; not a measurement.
{"formula": "ZrSeS", "space_group": "P3m1", "property": "relaxed structure and ground state", "method": {"name": "PBE", "program": "VASP 6.6.1", "in_general": "The crystal is relaxed with density functional theory in VASP, a plane-wave PAW code, using PBE, a GGA functional, with spin. DFT starts from a learned potential's guess (PET-MAD or PET-OMat) where that lies near the starting structure, and from the starting structure too where the guess goes far. A few collinear magnetic orders are tried wherever a moment survives, and the relaxation keeps the starting symmetry unless such an order lowers it. All this is at 0 K, for perfectly ordered crystals, without zero-point energy, spin–orbit coupling, a Hubbard U or long-range dispersion forces. VASP gives the energies, forces and stresses, and our own optimiser moves the atoms and the cell, with the stress corrected for the finite cutoff.", "caveats": ["Real crystals have S and Se mixed at random. This is an ordered model, with S on one side of each layer and Se on the other."]}, "structure": {"cell": {"a": 3.742, "c": 6.861}, "sites": [["Zr", "1a", 0, 0, 0], ["Se", "1b", "1/3", "2/3", 0.239], ["S", "1c", "2/3", "1/3", 0.7977]], "relaxed_in": "PBE", "starting_structure": "a calculated one from the Materials Project", "before_relaxation": {"space_group": "P3m1", "cell": {"a": 3.75, "c": 6.235}, "sites": [["Zr", "1a", 0, 0, 0], ["Se", "1b", "1/3", "2/3", 0.2591], ["S", "1c", "2/3", "1/3", 0.7784]]}}, "values": {"volume_Å3_per_atom": 27.74, "density_g_per_cm3": 4.04, "formation_energy_eV_per_atom": -1.462, "band_gap_eV": 0.67, "least_direct_gap_eV": 1.26, "magnetic_order": "none"}, "notes_on_the_results": {"notes": ["Relaxed ZrSeS: space group P3m1, 3 atoms in the primitive cell, 27.74 Å³ per atom, 4.04 g/cm³", "Neighbours: Zr has 3 S at 2.57 Å and 3 Se at 2.71 Å [ZrS₃Se₃ octahedron, angles 87 to 94°]. Se has 3 Zr at 2.71 Å. S has 3 Zr at 2.57 Å. The shortest Zr–Zr distance is 3.74 Å.", "The strongest bonds, judged by their lengths, form layers, and the shortest contact between those is Se–S at 4.40 Å.", "Formation energy: −1.462 eV per atom, from hcp Zr (space group P6_3/mmc), trigonal Se (space group P3_121) and orthorhombic S₈ (space group Fddd).", "Magnetism: no moments survive from a start with parallel spins.", "Band gap (PBE): 0.67 eV, indirect, from Γ to L. The least direct gap is 1.26 eV, at Γ."]}, "run_times": {"this_calculation": ["VASP, PBE single point, 2 runs (3 atoms): 8 s (288 k-points) and 9 s (75 k-points, spin-polarised, light settings) on 16 vCPUs (Intel Xeon).", "The learned potential PET-OMat, finite-difference Hessian to precondition DFT's relaxation, 3 runs (3 atoms): 8 to 9 s each on 4 vCPUs (AMD EPYC), summing to 26 s.", "VASP, PBE relaxation, 3 runs (3 atoms): from 35 s (288 k-points, 3 steps) to 61 s (144 k-points, 7 steps) on 16 vCPUs, summing to 2.3 min.", "VASP, PBE single point with band energies (3 atoms, 288 k-points, bands at 189 k-points): 28 s on 16 vCPUs (Intel Xeon).", "Together these used 51 vCPU-minutes."]}}